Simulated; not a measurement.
{"formula": "Sr2Ag17", "space_group": "R-3m", "property": "relaxed structure and formation energy", "method": {"name": "r²SCAN", "program": "dft", "known_error": "On alloys and other crystals with few anions or none in our tests, it missed measured formation enthalpies by 0.05 eV per atom and volumes by 1.5% on average. Its competing phases and elements may have used any of our builds. Put on one zero, their energies agreed within 0.13 meV per atom in nine of ten, but about one magnetic run in fifty ended in another state."}, "notes": ["A learned potential took the relaxation's first steps, and DFT finished it. No distortion of lower symmetry was looked for, except any that an order of spins or orbitals brings, so the crystal may be unstable against one.", "The hull is built from a list of measured and predicted phases of these elements, in the same method. Most of those were relaxed by a learned potential and then loosely by DFT, which in a few left the potential's cell as it was.", "In our tests the cohesive energies of 22 transition metals missed by 0.4 eV per atom on average, and a compound carries its elements' errors in proportion.", "The states at the Fermi level are averaged over about 0.1 eV.", "A label such as Ag1 counts that element's sites, in the structure's order.", "The formation energy is relative to fcc Sr (ferromagnetic in r²SCAN, unlike the real metal; the moments lower that metal by about 8 meV per Sr atom) and fcc Ag.", "Our list of phases has no other structure of this formula, so none was compared."], "values": {"formation_energy_eV_per_atom": -0.108, "energy_above_hull_meV_per_atom": 6, "cohesive_energy_eV_per_atom": 2.86, "band_gap_eV": 0.0, "states_at_fermi_level_per_eV_per_atom": 0.25, "unenhanced_sommerfeld_coefficient_mJ_per_K2_per_mol_of_atoms": 0.59, "density_g_per_cm3": 8.77, "volume_Å3_per_atom": 20.02, "magnetic_order": "none", "dimensions_of_bonding": 3, "is_polar": false, "nearest_neighbours_Å": {"Ag–Ag": 2.78, "Sr–Ag": 3.4}, "neighbours": {"Sr": "19 Ag at 3.40 to 3.72 Å", "Ag1": "13 Ag at 2.78 to 3.19 Å and 1 Sr at 3.43 Å", "Ag2": "10 Ag (4 at 2.78, 4 at 2.79 and 2 at 2.95 Å) and 2 Sr at 3.72 Å [icosahedron]", "Ag3": "10 Ag at 2.78 to 3.19 Å and 2 Sr at 3.40 Å", "Ag4": "9 Ag at 2.79 to 3.02 Å and 3 Sr (1 at 3.47, 1 at 3.59 and 1 at 3.71 Å) [distorted icosahedron]"}, "lowest_mixture_of_other_formulas": [{"formula": "SrAg5", "space_group": "P6/mmm", "share_of_atoms": 0.632, "formation_energy_eV_per_atom": -0.181, "structure_is_from": "the Materials Project"}, {"formula": "Ag", "share_of_atoms": 0.368}], "energy_above_that_mixture_meV_per_atom": 6}, "structure": {"cell": {"a": 9.654, "c": 14.141}, "sites": [["Sr", "6c", 0, 0, 0.3404], ["Ag", "6c", 0, 0, 0.0982], ["Ag", "9d", 0.5, 0, 0.5], ["Ag", "18f", 0.2977, 0, 0], ["Ag", "18h", 0.1668, 0.8332, 0.4866]], "relaxed_in": "r²SCAN", "before_relaxation": {"source": "a calculated one from the Alexandria database", "space_group": "R-3m", "cell": {"a": 9.738, "c": 14.409}, "sites": [["Sr", "6c", 0, 0, 0.3394], ["Ag", "6c", 0, 0, 0.0977], ["Ag", "9d", 0.5, 0, 0.5], ["Ag", "18f", 0.2985, 0, 0], ["Ag", "18h", 0.1666, 0.8334, 0.4867]]}}, "notes_on_the_results": {"notes": ["The relaxed crystal is itself among the listed phases, one from Alexandria.", "No lower state came from starting with parallel spins."]}, "run_times": {"relaxation_and_ground_state": ["The learned potential PET-MAD, first guess at the structure, which DFT may not use (19 atoms): 16 s on 4 vCPUs (AMD EPYC).", "r²SCAN single point, 2 runs (19 atoms): 13 s (108 k-points, light settings) and 39 s (32 k-points, spin-polarised) on 4 vCPUs.", "r²SCAN single point, 3 runs (19 atoms): from 10 s to 19 s (both of those: 108 k-points, spin-polarised, light settings) on 16 vCPUs (Intel Xeon), summing to 42 s.", "r²SCAN relaxation, 2 runs (19 atoms, 4 steps): 12 s (108 k-points) and 17 s (256 k-points) on 16 vCPUs (Intel Xeon).", "r²SCAN single point with band energies (19 atoms, 112 k-points, bands at 101 k-points): 30 s on 16 vCPUs (Intel Xeon).", "Together these used 31 vCPU-minutes."]}}